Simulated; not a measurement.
{"formula": "CaZrGeO5", "space_group": "P-1", "property": "point defect", "of": {"defect": "interstitial H"}, "method": {"name": "r²SCAN supercell at one k-point, searched from several starting structures in PBEsol, corrected for its size, and set against HSE06's band edges", "program": "VASP 6.6.1, with our DFT code for the band edges and the permittivity, and pydefect 0.10.1 for the correction", "known_error": "Hydrogen's levels were 0.07 eV from measured ones on average in eight semiconductors, though in wide gaps it came out deep where a shallow state is also seen; formation energies were 0.5 eV off for Schottky and Frenkel pairs, nearly all in halides, and a like calculation of neutral oxygen vacancies was 0.8 eV off."}, "notes": ["Charges from +1 to −1 were calculated, in a supercell of 80 atoms whose images lie 10.5 Å apart. There, at one mean-value k-point, away from Γ, VASP relaxed eleven defect structures with PBEsol, and then, with r²SCAN, the best at each charge that the defect held. A relaxation stops, often at its first step in the second functional, once it is predicted to gain under 4 meV more in the first or 8 meV in the second, and that gain is counted. One that runs out of steps may have up to 50 meV left. The size correction (after Kumagai and Oba) uses a static permittivity of 13 to 20 by axis.", "Only its likeliest places were calculated, so a lower one may have been missed. Only the nearest neighbours are listed, so longer bonds may be left out. HSE06 often makes so wide a gap too narrow, by a few tenths of an eV or, in the widest, by over 2 eV, so levels may lie further from one edge or both than is given, and one just inside the true gap may be missed. The edges' error also passes into the formation energies of charged states, and of those with a shallow or localised carrier.", "The remaining notes are on the crystal's structure and ground state.", "The gap in r²SCAN is typically 20 to 30% too narrow, by our tests."], "caution": "Some of these results are doubtful; see the notes after them.", "structure": {"cell": {"a": 5.579, "b": 5.79, "c": 7.469, "alpha": 104.42, "beta": 101.78, "gamma": 107.29}, "sites": [["Ca", "2i", 0.3462, 0.6811, 0.2052], ["Zr", "1a", 0, 0, 0], ["Zr", "1b", 0, 0, 0.5], ["Ge", "2i", 0.3148, 0.6747, 0.7508], ["O", "2i", 0.0734, 0.6627, 0.8728], ["O", "2i", 0.1028, 0.9303, 0.2509], ["O", "2i", 0.2829, 0.3748, 0.6045], ["O", "2i", 0.3112, 0.891, 0.6251], ["O", "2i", 0.3975, 0.2459, 0.0567]], "relaxed_in": "r²SCAN", "starting_structure": "a calculated one from the Materials Project"}, "values": {"host_band_gap_eV": 5.67, "stable_charges": [1, -1], "transition_levels": [{"charges": "+1/-1", "above_valence_band_eV": 4.32, "below_conduction_band_eV": 1.35}], "formation_energy_with_fermi_level_at_valence_band_top_eV": {"+1": -2.72, "-1": 5.92}, "formation_energy_with_fermi_level_in_mid_gap_eV": 0.11, "growth_for_these_energies": {"favours_the_defect": "most", "chemical_potentials_from_elements_at_0_K_eV": {"H": -0.71}, "in_equilibrium_with": ["H₂ gas at 1000 K and 1 bar"]}}, "ground_state": {"method": "r²SCAN", "program": "our DFT code", "energy_above_hull_meV_per_atom": 10, "magnetic_order": "none"}, "notes_on_the_results": {"notes": ["Aligned by the mean electrostatic potential, HSE06's valence-band top lies 0.77 eV below r²SCAN's, and its conduction-band bottom 0.36 eV above r²SCAN's, whose gap is 4.54 eV with the supercell's settings. Unless it is said below, a deep level stays put while those edges move, so its depth changes by that edge's shift.", "The level (+1/−1) takes more than one electron at once (negative U), and there the charge 0 lies 0.66 eV higher with its electron self-trapped (and its self-interaction taken out).", "At a charge of +1, it has 1 O at 1.01 Å. At a charge of −1, it has 1 Ge at 1.58 Å and 1 Ca at 2.20 Å.", "These further numbers aren't settled. The distortion that traps the electron costs 2.04 eV, so that its light would peak at 2.94 eV.", "With the Fermi level at the valence-band top, the formation energy is 2.26 eV at a charge of 0. By these runs that charge is never stable.", "H₂ is taken as no richer than at 1000 K and 1 bar, and all else is at 0 K. Steam and hydrogen's other gaseous compounds are counted only as solids at 0 K, so in a crystal that hydrogen reduces easily the true formation energy is higher. With the Fermi level less than 2.72 eV above the valence-band top its energy is below zero, so it would form until it had pushed the Fermi level back."]}, "run_times": {"this_property": ["Our DFT code, r²SCAN single point (16 atoms, 48 k-points): 13 s on 4 vCPUs (AMD EPYC).", "Our DFT code, HSE06 single point with band energies (16 atoms, 36 k-points, bands at 2 k-points): 76 s on 16 vCPUs (AMD EPYC).", "Our DFT code, r²SCAN single point with band energies (16 atoms, 120 k-points, bands at 4 k-points): 9 s on 16 vCPUs (AMD EPYC).", "Our DFT code, r²SCAN DFPT Γ-point phonons, permittivity and Born charges with their ground state (16 atoms, 48 k-points, further k-points of its own for the field's response): 41 s on 16 vCPUs (AMD EPYC).", "pydefect, finite-size charge corrections, 18 runs: 2 to 3 s each on 4 vCPUs, summing to 45 s.", "Its runs, timed or not, include those on the perfect crystal, and any on an element, but not those behind its hull of competing phases."]}}